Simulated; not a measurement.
{"formula": "Cs2SnI4Br2", "space_group": "C2/m", "property": "lattice thermal conductivity", "of": {"temperature_K": 600}, "method": {"name": "the phonons' Boltzmann equation by relaxation times, with three-phonon and isotope scattering, and wave-like tunnelling between branches, on forces from r²SCAN+rVV10", "program": "The DFT code and phono3py 4.13, with our own scripts for the force constants", "known_error": "In our tests near 300 K, some in PBEsol, crystals that were too anharmonic for this method or had imaginary modes came out at 0.3 to 4 times the measured value."}, "notes": ["I and Br are ordered here on sites with like surroundings, over which a real sample may mix them at random. The conductivity is the ordered model's. Scattering by disorder is left out, so the disordered alloy's may be several times lower, above all where it mixes unlike masses.", "The values leave out spin–orbit coupling."], "caution": "Some of these results are doubtful; see the notes after them.", "values": {"conductivity_W_per_m_K": null}, "structure": {"cell": {"a": 13.805, "b": 8.098, "c": 8.124, "beta": 126.07}, "sites": [["Cs", "4i", 0.2497, 0, 0.7597], ["Sn", "2a", 0, 0, 0], ["I", "8j", 0.0076, 0.2497, 0.2567], ["Br", "4i", 0.2372, 0, 0.2238]], "relaxed_in": "r²SCAN+rVV10", "starting_structure": "a calculated one from the Alexandria database"}, "ground_state": {"method": "r²SCAN+rVV10", "program": "dft", "energy_above_hull_meV_per_atom": 9, "magnetic_order": "none"}, "notes_on_the_results": {"notes": ["The conductivity isn't settled, since the fitted force constants give imaginary phonons, among them one of 6i cm⁻¹ at Γ, with 49% of its kinetic energy on I, 27% on Br and 24% on Cs, which may be the fit's error or a real instability.", "With the imaginary modes simply left out, phono3py gives 0.17 W/(m K) at 600 K, as a mean over directions, with principal values from 0.17 to 0.18. That is by relaxation times and tunnelling, and without four-phonon scattering. It may be far off, and counts as no value. In our test in DFT, five real crystals with modes of up to 110i cm⁻¹ came out at 0.3 to 1.9 times their measured conductivities.", "Its harmonic spectrum, by frozen waves, leaves it unsettled whether any mode is imaginary. The lowest came out at 6i cm⁻¹ at Γ.", "The remaining notes are on the crystal's structure and ground state.", "In r²SCAN+rVV10, a gap as narrow as this crystal's is often half the real one, or less."]}, "run_times": {"this_property": ["Drawing of randomly displaced supercells: 1 s on 4 vCPUs (AMD EPYC).", "r²SCAN+rVV10 single point, 162 runs: from 11 s (27 atoms, 18 k-points) to 1.8 min (45 atoms, 12 k-points) on 16 vCPUs, summing to 1.8 h.", "r²SCAN DFPT permittivity and Born charges with their ground state (9 atoms, 5×5×5 k-mesh, further k-points of its own for the field's response): 1.8 min on 16 vCPUs (Intel Xeon).", "phono3py, harmonic phonons, after a fit of force constants to given forces (9 atoms, 1,210 q-points): 59 s on 16 vCPUs (Intel Xeon).", "phono3py, phonon Boltzmann transport by relaxation times with three-phonon scattering, after a fit of force constants to given forces (9 atoms, 1,210 q-points): 4.3 min on 16 vCPUs (Intel Xeon).", "Together these used 30 vCPU-hours."]}}